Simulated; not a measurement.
{"formula": "Ba2NiWO6", "space_group": "Fm-3m", "property": "orbital make-up of the electronic states", "method": {"name": "r²SCAN+U (U = 2.4 eV on Ni and 3 eV on W), with Löwdin's projections of the states", "program": "our DFT code", "known_error": "In our tests on eleven compounds of Cr to Ni, VASP's U, which acts on other orbitals than our DFT code's, gave the d states 1 to 9 points more of the valence edge, in one made the lowest empty state another band's, and moved the d states' centre up by up to 0.4 eV and the anion's p down by up to 0.6 in the five where those were compared, while another choice of orbitals often changes a share by 10 to 60% of itself."}, "notes": ["Our DFT code projects the states on free atoms' orbitals, made orthogonal by Löwdin's method, and our own script averages over energy, so counts and shares are approximate.", "A shell's centre is the mean energy of the middle 80% of its filled states, over all its element's atoms, and its marks are the means around their 10% and 90% points. Its count includes its share of the bonds, so a formally empty shell has one too.", "What a shell has below the lowest energy that is counted, as in the 2s bands of N, O and F, is left out, so its count can be short.", "Energies are from the valence-band top, and states are counted down to −12 eV, or −17 for Ba 5p. A shell may have gaps between its marks, so its centre is a mean and needn't be a level. Weight in a distant band can pull a mark far out, and the centre too.", "The U lowers the filled states of the shell that it acts on and raises the empty ones, so these figures depend on its size.", "The shares of the highest filled and the lowest empty state are means over any states that are degenerate with them. Those within 0.3 eV can differ, since a flatter band nearby can outweigh that state.", "The rest of the states lies in shells that aren't named, such as most elements' outer s, or in no orbital, as between the atoms. Most metals' empty p shells aren't projected on, so their neighbours' counts and shares take in part of that weight.", "The empty d shell of Ba is projected on for the shares, and not for the counts.", "The d shell of Ba is wide enough to take in part of the neighbours' states, so its weight in the filled states can be too high.", "These states are calculated without spin–orbit coupling, which would split Ba 5p and W 5d.", "The remaining notes are on the crystal's structure and ground state.", "In our tests on oxides of divalent Mn or Ni, the gap in r²SCAN with a U was mostly too narrow, by up to 1.8 eV.", "r²SCAN+U can choose the wrong magnetic order, or give one to a crystal that really has none."], "values": {"filled_shells": {"Ba 5p": {"electrons_per_atom": 5.9, "centre_eV": -10.13, "lower_mark_eV": -10.5, "upper_mark_eV": -8.5}, "Ni 3d": {"electrons_per_atom": 8.2, "centre_eV": -2.53, "lower_mark_eV": -4.8, "upper_mark_eV": -0.5}, "W 5d": {"electrons_per_atom": 3.1, "centre_eV": -3.86, "lower_mark_eV": -5.6, "upper_mark_eV": -2.6}, "O 2p": {"electrons_per_atom": 5.1, "centre_eV": -1.96, "lower_mark_eV": -4.7, "upper_mark_eV": -0.3}}, "shares_within_0.3_eV_of_the_valence_band_top_percent": {"O 2p": 84, "Ni 3d": 12, "Ba 5d": 2, "the rest": 2}, "shares_within_0.3_eV_of_the_conduction_band_bottom_percent": {"W 5d": 63, "O 2p": 23, "Ba 5d": 9, "Ni 3d": 1, "the rest": 4}, "shares_of_the_highest_filled_state_percent": {"O 2p": 88, "Ni 3d": 8, "Ba 5d": 1, "the rest": 3}, "shares_of_the_lowest_empty_state_percent": {"W 5d": 66, "O 2p": 16, "Ba 5d": 13, "Ni 3d": 2, "the rest": 3}}, "structure": {"cell": {"a": 8.087}, "sites": [["Ba", "8c", 0.25, 0.25, 0.25], ["Ni", "4a", 0, 0, 0], ["W", "4b", 0.5, 0.5, 0.5], ["O", "24e", 0.2615, 0, 0]], "relaxed_in": "r²SCAN+U (U = 2.4 eV on Ni and 3 eV on W)", "starting_structure": "a measured one from the Crystallography Open Database"}, "ground_state": {"method": "r²SCAN+U", "program": "our DFT code", "energy_above_hull_meV_per_atom": 0, "magnetic_order": "antiferromagnetic"}, "notes_on_the_results": {"notes": ["The highest energy at which Ba 5p holds most of the states is −9.80 eV, and the next band begins 4.10 eV above that."]}, "run_times": {"this_property": ["Our DFT code, r²SCAN+U single point with density of states, 2 runs (20 atoms, 5×5×5 k-mesh, 12×12×12 k-mesh for the density of states, spin-polarised): 2.0 to 2.1 min each on 16 vCPUs (AMD EPYC).", "Of these, the runs added for the analysis of the shells used 34 vCPU-minutes.", "Of these, the runs added for the analysis of the band edges used 32 vCPU-minutes."]}}